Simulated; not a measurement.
{"formula": "Ba2Y2O5", "space_group": "C2/m", "property": "point defect", "of": {"defect": "K on Ba's site"}, "method": {"name": "HSE06 supercell at one k-point, with the atoms held where r²SCAN left them after a search in PBEsol, and corrected for its size", "program": "VASP 6.6.1, with our DFT code for the band gap and the permittivities, and pydefect 0.10.1 for the correction", "known_error": "Only two deep acceptors' levels were checked, which were 0.06 and 0.13 eV deeper than measured; it binds localised holes less deeply than our study in r²SCAN, by up to 2 eV in the widest gaps."}, "notes": ["Charges from +3 to −1 were calculated, in a supercell of 72 atoms whose images lie 11.1 Å apart. There, at one mean-value k-point, away from Γ, VASP relaxed 15 defect structures with PBEsol, and then, with r²SCAN, the best at each charge that the defect held. A relaxation stops, often at its first step in the second functional, once it is predicted to gain under 4 meV more in the first or 8 meV in the second, and that gain is counted. One that runs out of steps may have up to 50 meV left. The size correction (after Kumagai and Oba) uses a static permittivity of 13.9 to 19.9 by axis.", "This K has no valence electron left to give once the defect's charge is −1, so at +1 the further holes are on the host's atoms. Only the nearest neighbours are listed, so longer bonds may be left out.", "The remaining notes are on the crystal's structure and ground state.", "The gap in r²SCAN is typically 20 to 30% too narrow, by our tests."], "caution": "Some of these results are doubtful; see the notes after them.", "structure": {"cell": {"a": 12.346, "b": 4.299, "c": 7.082, "beta": 123.71}, "sites": [["Ba", "4i", 0.3702, 0, 0.0214], ["Y", "4i", 0.1125, 0, 0.4132], ["O", "2a", 0, 0, 0], ["O", "4i", 0.1133, 0, 0.7265], ["O", "4i", 0.3442, 0, 0.6188]], "relaxed_in": "r²SCAN", "starting_structure": "a calculated one from the Alexandria database"}, "values": {"host_band_gap_eV": 4.35, "stable_charges": [1, -1], "further_charges_may_be_stable": true, "transition_levels": [{"charges": "+1/-1", "above_valence_band_eV": 0.65, "below_conduction_band_eV": 3.7}]}, "ground_state": {"method": "r²SCAN", "program": "our DFT code", "energy_above_hull_meV_per_atom": 56, "magnetic_order": "none"}, "notes_on_the_results": {"notes": ["VASP then ran HSE06 on three of the defect's structures and on the perfect cell, with the atoms held. Those are the states that were stable in r²SCAN or might become so, and the hybrid hasn't tested any other charge. The valence-band top is the perfect cell's highest level, moved by r²SCAN's step from its k-point to the true top, and the gap of 4.3 eV is HSE06's by our DFT code.", "As the Fermi level rises through the gap, the defect's charge goes from +1 to −1. (+1/−1) lies 0.65 eV above the valence-band top and 3.70 eV below the conduction-band bottom. It takes more than one electron at once, but there the charge 0 lies 0.03 eV higher, so near that a negative U isn't shown.", "Counting from the valence-band top, the study from r²SCAN's energies, in the same gap, has (+1/0) unsettled at 0.13 eV; (0/−1) at 0.90 eV. That study's energy at a charge of 0 isn't plain r²SCAN's, whose self-interaction tends to spread a carrier. The trapped hole's energy is taken from its orbital, as calculated in the same structure without that carrier.", "At a charge of −1, it has 7 O at 2.74 to 3.00 Å and 1 Ba at 3.28 Å, where Ba had 7 O at 2.66 to 2.99 Å and 1 Ba at 3.38 Å. At a charge of +1, it has 7 O at 2.77 to 3.08 Å and 1 Ba at 3.37 Å, where Ba had 7 O at 2.66 to 2.99 Å and 1 Ba at 3.38 Å, and one O atom has moved 0.9 Å off its site, and two O have formed a bond of 1.54 Å.", "At a charge of +1, HSE06 leaves a force of 0.9 eV/Å, net of any in the perfect cell, on an atom, so that state might gain up to some tenths of an eV by relaxing. With self-interaction taken out, the study in r²SCAN traps a hole 0.90 eV from the valence-band top, at a charge of 0. Methods can differ by half an eV or more on such a carrier, even on one structure.", "HSE06 often makes so wide a gap too narrow, by a few tenths of an eV or, in the widest, by over 2 eV, so levels may lie further from one edge or both than is given, and one just inside the true gap may be missed.", "The remaining notes are on the crystal's structure and ground state.", "Another structure of this formula, one built by analogy in space group Pbam, lies 5 meV per atom below the crystal."]}, "run_times": {"this_property": ["Our DFT code, r²SCAN single point (9 atoms, 72 k-points): 7 s on 4 vCPUs (Intel Xeon Platinum 8488C).", "Our DFT code, HSE06 single point with band energies (9 atoms, 36 k-points, bands at 3 k-points): 29 s on 16 vCPUs (AMD EPYC).", "Our DFT code, r²SCAN single point with band energies (9 atoms, 135 k-points, bands at 4 k-points): 6 s on 4 vCPUs (AMD EPYC 9R45).", "Our DFT code, r²SCAN DFPT Γ-point phonons, permittivity and Born charges with their ground state (9 atoms, 72 k-points, further k-points of its own for the field's response): 19 s on 16 vCPUs (AMD EPYC).", "pydefect, finite-size charge corrections, 25 runs: 2 to 3 s each on 4 vCPUs, summing to 60 s.", "Its runs, timed or not, include those on the perfect crystal, and the semilocal search for the defect's structures."]}}